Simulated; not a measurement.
{"formula": "C24H36N2NiO8", "space_group": "P1", "property": "magnetic ground state among collinear orders", "method": {"name": "r²SCAN+rVV10", "program": "dft", "known_error": "On insulators without a U in our tests, it told rightly whether a magnet has a net moment or is an antiferromagnet in 124 of 135, missed measured ordered moments by 0.4 μB on average, and gave an order to 9 of 22 that really have none. Its competing phases and elements may have used any of our builds. Put on one zero, their energies agreed within 0.13 meV per atom in nine of ten, but about one magnetic run in fifty ended in another state."}, "notes": ["The moments are spins alone, and a site's is that within a sphere whose radius is about 0.4 of its atom's shortest bond.", "A label such as N1 counts that element's sites, in the structure's order.", "Without a U, the gap in r²SCAN+rVV10 of a compound with moments on an open d shell can be several times too narrow."], "caution": "Some of these results are doubtful; see the notes after them.", "values": {"magnetic_order": "ferromagnetic", "kind_of_order_is_decided_in_this_method": false, "net_moment_μB_per_formula_unit": 2.0, "magnetisation_T": 0.038, "site_moments_μB": {"N1": 0.05, "N2": 0.05, "Ni": 1.62, "O2": 0.04, "O7": 0.03}, "list_of_orders": [{"order": "spins opposed in all of the Ni–Ni pairs at 7.11 Å, all at 8.55 Å and all at 10.73 Å", "energy_meV_per_magnetic_atom": -0.2}, {"order": "spins opposed in all of the Ni–Ni pairs at 7.11 Å, all at 8.55 Å and none at 10.73 Å", "energy_meV_per_magnetic_atom": -0.2}, {"order": "spins opposed in all of the Ni–Ni pairs at 7.11 Å, none at 8.55 Å and all at 10.73 Å", "energy_meV_per_magnetic_atom": -0.2}, {"order": "spins opposed in all of the Ni–Ni pairs at 7.11 Å, none at 8.55 Å and none at 10.73 Å", "energy_meV_per_magnetic_atom": -0.2}, {"order": "parallel spins", "energy_meV_per_magnetic_atom": 0}]}, "structure": {"cell": {"a": 7.108, "b": 8.546, "c": 10.73, "alpha": 70.83, "beta": 83, "gamma": 84.66}, "sites": [["N", "1a", -0.0085, -0.0081, 0.0009], ["N", "1a", 0.2374, 0.4364, 0.7627], ["H", "1a", -0.0101, 0.8543, 0.2052], ["H", "1a", 0.0471, 0.6187, 0.8077], ["H", "1a", 0.1719, 0.6262, 0.5859], ["H", "1a", 0.1691, 0.8482, 0.9041], ["H", "1a", 0.2098, 0.5222, 0.9266], ["H", "1a", 0.2404, 0.4682, 0.4323], ["H", "1a", 0.2884, 0.6725, 0.7728], ["H", "1a", 0.266, 0.7271, 0.1101], ["H", "1a", 0.2856, 0.9495, 0.6654], ["H", "1a", 0.2891, 0.2834, 0.5604], ["H", "1a", 0.342, 0.1931, 0.0698], ["H", "1a", 0.341, 0.8294, 0.2114], ["H", "1a", 0.3713, 0.9197, 0.0358], ["H", "1a", 0.4415, 0.4506, 0.5158], ["H", "1a", 0.4428, 0.1379, 0.2483], ["H", "1a", 0.4846, 0.394, 0.8572], ["H", "1a", 0.5225, 0.0648, 0.4784], ["H", "1a", 0.5288, 0.4683, 0.6837], ["H", "1a", 0.548, 0.5174, 0.024], ["H", "1a", 0.5849, 0.8138, 0.3472], ["H", "1a", 0.6337, 0.7501, 0.8187], ["H", "1a", 0.6331, 0.6513, 0.1886], ["H", "1a", 0.6369, 0.9356, 0.7334], ["H", "1a", 0.7468, 0.5158, 0.9626], ["H", "1a", 0.7103, 0.9982, 0.9571], ["H", "1a", 0.731, 0.955, 0.1269], ["H", "1a", 0.7372, 0.7135, 0.5558], ["H", "1a", 0.8224, 0.3861, 0.246], ["H", "1a", 0.8437, 0.2257, 0.7156], ["H", "1a", 0.8843, 0.4964, 0.7135], ["H", "1a", 0.8817, 0.9718, 0.3928], ["H", "1a", 0.9428, 0.9082, 0.8455], ["H", "1a", 0.9727, 0.2835, 0.4572], ["H", "1a", 0.9601, 0.9008, 0.6216], ["H", "1a", 0.9533, 0.1552, 0.1693], ["H", "1a", 0.9633, 0.7467, 0.9985], ["Ni", "1a", 0.104, 0.2191, 0.8799], ["C", "1a", 0.019, 0.8648, 0.934], ["C", "1a", 0.0235, 0.9906, 0.4112], ["C", "1a", 0.0683, 0.9504, 0.5409], ["C", "1a", 0.0838, 0.9383, 0.1283], ["C", "1a", 0.0956, 0.095, 0.1673], ["C", "1a", 0.157, 0.0573, 0.3042], ["C", "1a", 0.172, 0.4905, 0.6252], ["C", "1a", 0.1937, 0.5712, 0.8207], ["C", "1a", 0.2488, 0.9765, 0.5652], ["C", "1a", 0.2774, 0.8489, 0.1195], ["C", "1a", 0.2945, 0.4177, 0.5293], ["C", "1a", 0.3372, 0.0839, 0.3293], ["C", "1a", 0.3825, 0.0428, 0.4593], ["C", "1a", 0.4411, 0.3863, 0.7653], ["C", "1a", 0.4783, 0.2057, 0.7715], ["C", "1a", 0.6734, 0.6993, 0.3688], ["C", "1a", 0.6974, 0.6081, 0.2813], ["C", "1a", 0.7344, 0.2115, 0.0092], ["C", "1a", 0.7592, 0.6431, 0.4866], ["C", "1a", 0.7866, 0.0296, 0.0274], ["C", "1a", 0.8052, 0.4583, 0.3136], ["C", "1a", 0.87, 0.4944, 0.5179], ["C", "1a", 0.8904, 0.401, 0.4315], ["C", "1a", 0.9662, 0.4397, 0.6441], ["O", "1a", 0.2042, 0.2121, 0.0629], ["O", "1a", 0.3427, 0.1111, 0.8195], ["O", "1a", 0.5711, 0.2492, 0.052], ["O", "1a", 0.6466, 0.5937, 0.9816], ["O", "1a", 0.6404, 0.1552, 0.7354], ["O", "1a", 0.6544, 0.8236, 0.7277], ["O", "1a", 0.8574, 0.3169, 0.9493], ["O", "1a", 0.976, 0.2626, 0.7047]], "relaxed_in": "r²SCAN+rVV10", "starting_structure": "a measured one from the Crystallography Open Database"}, "ground_state": {"method": "r²SCAN+rVV10", "program": "dft", "energy_above_hull_meV_per_atom": 135}, "notes_on_the_results": {"notes": ["By their coarse meshes of k-points, the list's energies can be several meV off.", "Its volume ends 7% smaller than in the measured structure from which it began. The calculation leaves out thermal and zero-point expansion.", "The magnetic order is undecided, since the lowest states are too close to rank with confidence. One of them has opposed spins and no net moment, and the values are for another. The spins lie 7.1 Å or more apart and hardly couple, so they would be paramagnetic at all but the lowest temperatures.", "No state is clearly lower than this one, of those found from nine collinear starts. The list's distances and energies, per Ni, are from rougher runs with fewer k-points, on the structure relaxed from parallel spins. With the full k-points, and relaxed only where that promised a gain, the best other state lies 0.2 meV per Ni lower. That is so slight that parallel spins are shown by convention. The list leaves out further states, from 0.0 up.", "Removing the spin costs 1.8 eV with no atom moved, so that wasn't relaxed."]}}